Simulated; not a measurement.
{"material": "amorphous SiO₂/largely crystalline HfO₂ with an oxide layer of 75% Nb and 25% Be", "family": "dipole layers between amorphous silica and largely crystalline hafnia", "design": {"dopant": "Nb", "codopant": "Be", "share": 25}, "added_cations_1e14_per_cm2": {"Be": 1.81, "Nb": 5.44}, "method": "Learned potentials made this structure. NEP89 quenched the two films, and PET-MAD relaxed them, and then, with every mass set to 25 u, melted the middle of the stack at 5000 K, held it at 3200 K for 4.5 ps, cooled it to 1400 K in 9 ps and then to 100 K, and relaxed it. r²SCAN at 500 eV (PAW, Γ point, dipole correction) then relaxed it for up to 12 steps, towards 0.12 eV/Å. Atoms tagged 0 stayed where the potentials put them, and those tagged 2 moved as one body. The undoped stacks' and crystalline oxides' values were calculated beforehand in the DFT code, with the same PAW files. A threshold shift is the vacuum step of a blank, which is the same stack with a layer of HfO₂, less this stack's.", "check_against_measurements": "This method missed its check: for six elements, differences between mean shifts were 0.32 V off, where 0.25 was allowed and predicting no change gives 0.44. That supports a large change's direction, and not its size. The other quantities are unchecked. No measured shift was compared for Be. No measured shift was compared for Nb.", "limits": "There is no silicon channel, gate metal or fixed charge, and the layer was put at the interface by hand. The potentials have no explicit long-range electrostatics. PET-MAD's energies favour large dipoles more than r²SCAN's do, so it probably exaggerates differences between layers. The slab's free faces can set its gap. The melt's height is fixed by an assumed volume for each oxide, which the added thickness mostly repeats.", "note": "This is one small glass. Its step scatters from glass to glass by 0.6 to 1.2 V, depending on the layer, so only the mean of many is a prediction. A state's shares are as the DFT code divides it among the atoms, and another division would give other shares.", "zero_of_the_shifts": "The blank only adds HfO₂ to HfO₂, which should shift nothing, yet its vacuum step lies 0.26 ± 0.05 V from that of the stack with no layer, for an unknown cause. So the zero of these shifts is unsure by about that much, and those from the blank were mostly more negative than the measured ones. This layer's mean shift is negative from the blank and positive from the stack with no layer, so the calculation doesn't show which way it moves a threshold.", "threshold_shift_of_all_cells_V": {"mean": -0.161, "standard_error": 0.064, "cells": 128, "mean_from_the_stack_with_no_layer": 0.104}, "r2SCAN": {"vacuum_step_hafnia_less_silica_eV": -0.961, "slab_gap_eV": 3.537, "highest_filled_state_shares": {"O": 0.96, "Si": 0.0, "Hf": 0.03, "Nb": 0.01, "Be": 0.0}, "lowest_empty_state_shares": {"O": 0.28, "Si": 0.0, "Hf": 0.04, "Nb": 0.68, "Be": 0.0}, "threshold_shift_V": -0.742, "largest_force_left_eV_per_angstrom": 0.068, "dopants": {"Be": {"effective_coordination_number": 2.48, "oxygen_bond_angstrom": 1.501, "share_of_its_oxygens_on_Si": 0.8, "share_of_its_oxygens_on_Hf": 0.0}, "Nb": {"effective_coordination_number": 4.8, "oxygen_bond_angstrom": 1.927, "share_of_its_oxygens_on_Si": 0.2, "share_of_its_oxygens_on_Hf": 0.64}}, "Si_O_Si_bridges": 43, "oxygens_on_one_Si": 10, "O_O_bonds": 0}, "structure_from_the_learned_potentials": {"cell_angstrom": [10.5, 10.5, 29.0], "elements": "O O O O O Si Si Si Si O Si Si O O O O O O O O Si Si O O Si Si O O O O Si O O Si Si O O Si O O Si Si Si Si O Si O O O O O O Si Si O O O Si O O O O O Si O O O O O Si O O Hf O Hf Hf Hf Hf O O O O O O O O O O O Hf O O O O O O O O O O O O O O Hf Hf Hf O O O O O Hf Hf Hf O O O O O Hf Hf Hf Hf Hf Hf O Hf O Hf Hf O O O O O Hf Hf O O Hf O O O Nb O O Nb O O Nb O O O O Be O O O O O O Nb Nb O O Be O Nb", "tags": "0110100111100100111001010110001111000011111110111000011100000000001110012211112111212112212221211212122112122121212112121221222211221111212221121111111111111111111111111", "positions_angstrom": [[1.5, 6.109, 8.515], [8.946, 5.73, 17.804], [0.224, 0.703, 11.436], [9.453, 1.032, 5.188], [6.462, 9.599, 16.109], [4.208, 8.184, 6.193], [9.647, 2.476, 5.983], [9.227, 7.677, 11.251], [7.163, 8.199, 16.459], [3.848, 9.398, 10.454], [7.15, 4.498, 9.463], [3.072, 6.487, 8.382], [7.533, 4.379, 7.885], [9.497, 6.768, 9.892], [8.498, 3.562, 5.57], [2.8, 2.696, 7.507], [2.35, 1.39, 9.884], [1.539, 2.761, 12.153], [5.394, 7.558, 11.636], [9.347, 2.106, 7.546], [7.524, 4.675, 6.298], [1.119, 1.94, 10.803], [7.769, 8.031, 7.627], [3.984, 4.231, 11.778], [6.704, 9.218, 7.657], [0.259, 7.064, 8.896], [6.831, 6.056, 9.87], [3.265, 4.152, 5.423], [8.193, 6.123, 5.914], [9.105, 8.671, 5.387], [1.37, 7.229, 11.496], [6.052, 2.571, 12.475], [8.944, 1.019, 9.674], [6.46, 0.999, 12.39], [9.963, 10.041, 5.7], [0.976, 9.902, 5.18], [5.645, 8.907, 6.472], [2.952, 1.328, 8.372], [5.842, 0.512, 10.964], [2.756, 7.798, 12.098], [6.588, 6.488, 11.426], [3.955, 7.884, 10.992], [9.191, 0.286, 11.156], [5.55, 3.834, 11.625], [10.491, 7.577, 12.28], [2.338, 2.895, 5.951], [8.101, 0.841, 12.193], [3.693, 6.751, 9.854], [9.005, 9.226, 10.828], [3.351, 7.867, 7.546], [0.69, 3.065, 5.819], [9.98, 10.101, 7.322], [4.397, 5.188, 6.061], [5.026, 10.281, 9.802], [5.968, 9.174, 9.082], [6.322, 5.126, 12.246], [5.934, 4.643, 5.858], [2.359, 10.478, 5.795], [3.961, 5.355, 7.63], [3.424, 9.337, 5.373], [2.252, 0.192, 7.428], [2.692, 1.472, 5.201], [4.458, 0.77, 8.636], [8.807, 7.499, 6.52], [10.143, 7.243, 7.383], [4.354, 6.725, 5.446], [1.123, 7.97, 10.008], [8.379, 3.815, 10.196], [5.819, 3.7, 10.015], [9.003, 0.622, 8.103], [7.481, 0.161, 7.674], [1.544, 5.603, 11.532], [3.95, 4.97, 23.391], [5.1, 3.219, 23.816], [5.552, 10.264, 18.55], [2.536, 6.26, 15.966], [8.436, 8.506, 19.797], [5.619, 3.025, 18.39], [10.35, 3.228, 23.82], [9.383, 10.358, 19.893], [4.08, 3.434, 19.61], [1.657, 3.156, 20.25], [2.658, 3.226, 23.766], [2.444, 9.774, 17.925], [5.42, 4.97, 22.002], [6.524, 4.886, 18.166], [0.467, 9.886, 16.493], [5.419, 8.472, 21.999], [10.346, 10.228, 23.815], [2.95, 8.452, 19.564], [7.905, 10.226, 23.765], [7.947, 8.476, 21.808], [5.421, 1.473, 21.997], [1.148, 4.821, 18.425], [2.655, 10.223, 23.762], [2.196, 3.368, 16.534], [0.428, 6.357, 16.213], [2.699, 1.478, 21.807], [4.622, 8.502, 18.277], [2.697, 8.477, 21.803], [6.023, 6.995, 16.472], [5.097, 10.222, 23.812], [5.095, 6.72, 23.814], [6.891, 1.441, 18.218], [2.706, 4.929, 19.74], [1.285, 10.228, 22.289], [2.915, 1.46, 19.708], [7.948, 4.974, 21.81], [10.346, 6.725, 23.816], [4.013, 6.579, 19.88], [7.903, 6.729, 23.765], [2.171, 7.281, 17.836], [6.539, 3.222, 22.29], [8.313, 1.587, 19.627], [1.289, 3.229, 22.291], [4.351, 1.402, 18.193], [4.109, 10.22, 20.022], [7.95, 1.478, 21.809], [6.844, 10.141, 20.113], [7.907, 3.226, 23.767], [0.339, 3.11, 17.725], [3.948, 8.471, 23.388], [9.198, 8.475, 23.393], [8.085, 5.022, 19.673], [6.535, 6.722, 22.291], [9.201, 4.975, 23.394], [2.654, 6.727, 23.758], [3.953, 1.472, 23.391], [6.788, 6.719, 20.134], [0.328, 6.69, 18.439], [6.536, 10.224, 22.29], [0.17, 8.477, 22.003], [1.505, 10.195, 20.106], [6.873, 3.216, 20.139], [5.165, 3.249, 16.332], [9.824, 3.839, 16.143], [9.202, 1.477, 23.394], [5.483, 6.724, 18.541], [0.171, 1.481, 22.003], [2.699, 4.972, 21.805], [1.284, 6.726, 22.287], [1.51, 6.801, 20.183], [9.63, 1.333, 17.939], [0.169, 4.976, 22.001], [9.139, 5.606, 15.983], [1.831, 5.204, 14.276], [1.942, 0.97, 15.139], [2.369, 4.333, 12.733], [0.323, 2.905, 9.84], [5.942, 0.255, 13.685], [2.336, 9.801, 16.032], [9.342, 6.644, 20.014], [2.682, 8.135, 15.257], [4.104, 5.562, 17.321], [3.465, 3.022, 14.029], [9.372, 2.88, 9.668], [7.929, 7.158, 12.02], [4.183, 0.265, 15.806], [10.081, 8.556, 18.476], [7.404, 5.023, 15.253], [8.441, 7.537, 15.764], [1.538, 1.536, 18.219], [3.31, 2.223, 15.605], [5.583, 5.114, 15.861], [4.319, 5.661, 14.734], [9.324, 3.414, 19.29], [5.57, 10.358, 15.084], [7.272, 8.369, 18.125], [0.344, 10.386, 18.36]]}, "structure_after_r2SCAN": {"cell_angstrom": [10.5, 10.5, 29.0], "elements": "O O O O O Si Si Si Si O Si Si O O O O O O O O Si Si O O Si Si O O O O Si O O Si Si O O Si O O Si Si Si Si O Si O O O O O O Si Si O O O Si O O O O O Si O O O O O Si O O Hf O Hf Hf Hf Hf O O O O O O O O O O O Hf O O O O O O O O O O O O O O Hf Hf Hf O O O O O Hf Hf Hf O O O O O Hf Hf Hf Hf Hf Hf O Hf O Hf Hf O O O O O Hf Hf O O Hf O O O Nb O O Nb O O Nb O O O O Be O O O O O O Nb Nb O O Be O Nb", "tags": "0110100111100100111001010110001111000011111110111000011100000000001110012211112111212112212221211212122112122121212112121221222211221111212221121111111111111111111111111", "positions_angstrom": [[1.5, 6.109, 8.515], [8.927, 5.539, 17.58], [0.238, 0.637, 11.377], [9.453, 1.032, 5.188], [6.479, 9.413, 15.928], [4.208, 8.184, 6.193], [9.647, 2.476, 5.983], [9.221, 7.641, 11.245], [7.164, 7.991, 16.234], [3.88, 9.416, 10.489], [7.195, 4.489, 9.462], [3.072, 6.487, 8.382], [7.533, 4.379, 7.885], [9.498, 6.745, 9.882], [8.498, 3.562, 5.57], [2.8, 2.696, 7.507], [2.384, 1.362, 9.892], [1.442, 2.755, 12.084], [5.39, 7.537, 11.645], [9.347, 2.106, 7.546], [7.524, 4.675, 6.298], [1.108, 1.888, 10.747], [7.769, 8.031, 7.627], [3.983, 4.121, 11.63], [6.704, 9.218, 7.657], [0.257, 7.061, 8.89], [6.816, 6.036, 9.862], [3.265, 4.152, 5.423], [8.193, 6.123, 5.914], [9.105, 8.671, 5.387], [1.374, 7.213, 11.46], [6.077, 2.549, 12.468], [8.924, 0.992, 9.67], [6.497, 0.983, 12.338], [9.963, 10.041, 5.7], [0.976, 9.902, 5.18], [5.645, 8.907, 6.472], [2.952, 1.328, 8.372], [5.911, 0.54, 10.889], [2.744, 7.802, 12.073], [6.572, 6.461, 11.416], [3.96, 7.889, 10.991], [9.194, 0.25, 11.137], [5.56, 3.78, 11.575], [10.494, 7.534, 12.258], [2.338, 2.895, 5.951], [8.138, 0.842, 12.183], [3.703, 6.768, 9.845], [8.982, 9.19, 10.831], [3.351, 7.867, 7.546], [0.69, 3.065, 5.819], [9.98, 10.101, 7.322], [4.397, 5.188, 6.061], [5.042, 10.283, 9.788], [5.962, 9.155, 9.075], [6.294, 5.088, 12.215], [5.934, 4.643, 5.858], [2.359, 10.478, 5.795], [3.961, 5.355, 7.63], [3.424, 9.337, 5.373], [2.252, 0.192, 7.428], [2.692, 1.472, 5.201], [4.458, 0.77, 8.636], [8.807, 7.499, 6.52], [10.143, 7.243, 7.383], [4.354, 6.725, 5.446], [1.108, 7.986, 9.988], [8.461, 3.854, 10.177], [5.905, 3.628, 9.987], [9.003, 0.622, 8.103], [7.481, 0.161, 7.674], [1.576, 5.595, 11.454], [4.0, 4.741, 23.152], [5.15, 2.99, 23.577], [5.581, 10.042, 18.316], [2.547, 6.095, 15.801], [8.464, 8.29, 19.562], [5.645, 2.805, 18.145], [10.4, 3.0, 23.581], [9.422, 10.146, 19.656], [4.102, 3.23, 19.345], [1.683, 2.936, 20.0], [2.708, 2.998, 23.528], [2.457, 9.582, 17.69], [5.471, 4.741, 21.763], [6.522, 4.675, 17.923], [0.483, 9.708, 16.257], [5.47, 8.243, 21.76], [10.397, 9.999, 23.576], [2.977, 8.238, 19.334], [7.955, 9.997, 23.526], [7.997, 8.247, 21.569], [5.471, 1.244, 21.758], [1.17, 4.619, 18.191], [2.706, 9.994, 23.523], [2.209, 3.179, 16.322], [0.435, 6.205, 16.041], [2.75, 1.25, 21.568], [4.638, 8.288, 18.045], [2.748, 8.248, 21.564], [6.004, 6.812, 16.218], [5.147, 9.993, 23.573], [5.145, 6.491, 23.576], [6.923, 1.221, 17.977], [2.734, 4.721, 19.503], [1.336, 9.999, 22.05], [2.946, 1.245, 19.46], [7.999, 4.745, 21.571], [10.396, 6.496, 23.577], [4.046, 6.36, 19.647], [7.954, 6.5, 23.526], [2.19, 7.09, 17.642], [6.589, 2.994, 22.051], [8.342, 1.371, 19.382], [1.339, 3.0, 22.052], [4.383, 1.186, 17.962], [4.146, 10.008, 19.785], [8.0, 1.249, 21.57], [6.889, 9.912, 19.871], [7.957, 2.997, 23.528], [0.362, 2.901, 17.516], [3.998, 8.242, 23.149], [9.248, 8.246, 23.154], [8.099, 4.81, 19.429], [6.585, 6.493, 22.052], [9.252, 4.746, 23.155], [2.704, 6.498, 23.519], [4.003, 1.243, 23.152], [6.82, 6.499, 19.896], [0.325, 6.475, 18.232], [6.587, 9.995, 22.051], [0.22, 8.248, 21.764], [1.54, 9.968, 19.867], [6.901, 2.994, 19.894], [5.161, 3.049, 16.102], [9.859, 3.674, 15.932], [9.252, 1.248, 23.155], [5.505, 6.517, 18.312], [0.222, 1.252, 21.765], [2.749, 4.743, 21.566], [1.334, 6.497, 22.048], [1.537, 6.578, 19.952], [9.655, 1.132, 17.71], [0.22, 4.747, 21.762], [9.172, 5.422, 15.754], [1.782, 5.05, 14.166], [1.956, 0.786, 14.912], [2.377, 4.265, 12.617], [0.344, 2.814, 9.726], [5.953, 0.171, 13.573], [2.362, 9.613, 15.804], [9.37, 6.422, 19.795], [2.719, 7.943, 15.053], [4.115, 5.367, 17.09], [3.447, 2.881, 13.834], [9.396, 2.886, 9.599], [7.925, 7.106, 12.011], [4.184, 0.058, 15.614], [10.089, 8.342, 18.232], [7.408, 4.818, 15.087], [8.447, 7.344, 15.54], [1.565, 1.33, 17.982], [3.316, 2.045, 15.391], [5.585, 4.921, 15.625], [4.317, 5.469, 14.491], [9.347, 3.209, 19.058], [5.579, 10.194, 14.939], [7.282, 8.126, 17.897], [0.363, 10.168, 18.122]]}, "run_times": ["melt and quench of 2 cells with the learned potential PET-MAD, 64 runs (169 atoms): 3,645 to 6,798 s each on 4 vCPUs (AMD EPYC).", "r²SCAN relaxation, 128 runs (169 atoms): 113 to 1,267 s each on 16 vCPUs (AMD EPYC, Intel Xeon).", "HSE06 single point, 4 runs (169 atoms): 490 to 841 s each on 16 vCPUs (AMD EPYC, Intel Xeon)."]}